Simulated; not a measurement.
{"molecule": "Hf(OMe)2", "what": "How dimethoxohafnium ionises, takes up an electron and breaks into ions, in the gas", "formula": "C2H6HfO2", "ligands": {"OMe": "methoxo"}, "about": "Each species is calculated as one molecule in vacuum, in its lowest form found. Molecules are chosen to fill series, and some have never been made.", "series": ["The ions of M(OMe)2, in the gas", "The ions of Hf(OMe)X, in the gas", "The ions of HfX2, in the gas", "The ions of HfCpₙ(OMe)2, in the gas", "The ions of HfCp₂₋ₙ(OMe)ₙ, in the gas", "The ions of Hf(MeCp)₂₋ₙ(OMe)ₙ, in the gas", "The ions of HfMe₂₋ₙ(OMe)ₙ, in the gas", "The ions of HfClₙ(OMe)2, in the gas", "The ions of HfCl₂₋ₙ(OMe)ₙ, in the gas", "The ions of Hf(NMe2)₂₋ₙ(OMe)ₙ, in the gas", "The ions of Hf(OMe)ₙ, in the gas", "Ions by the loss of OMe from M(OMe)2, in the gas", "Ions by the loss of OMe from Hf(OMe)X, in the gas", "Ions by the loss of X from Hf(OMe)X, in the gas", "Ions by the loss of X from HfX2, in the gas", "Ions by the loss of OMe from HfCpₙ(OMe)2, in the gas", "Ions by the loss of OMe from HfClₙ(OMe)2, in the gas", "Ions by the loss of OMe from Hf(OMe)ₙ, in the gas"], "method": {"program": "PySCF 2.15.1, with density fitting. Our own code converges most of its orbitals, by direct minimisation, moves the atoms, and does some of its sums in a faster order.", "structures": "Relaxed in ωB97X-D3(BJ) and def2-TZVP (def2-SVP on C and H past 12 atoms), with core potentials beyond Kr, and with diffuse s and p functions for an anion. Differences of its forces gave the harmonic vibrations. Hirshfeld's charges and spins rest on spherical, spin-restricted Hartree–Fock atoms in their ground configurations, with fractional fillings.", "search": "A neutral's shapes, conformers and spins were searched with the learned potential OrbMol-v2, and then with DFT. Each ion was relaxed in its likely spins, first in def2-SVP, from the neutral's structure, from forms that the potential proposed and, with up to 8 atoms, from stretched and bent ones. It's the lowest form that any start reached, even if its bonds changed. Other isomers weren't searched for, and may lie lower.", "energies": "Differences of single points on those structures, with all electrons and scalar relativity (X2C), in x2c-TZVPPall with diffuse s, p and d functions (on H, x2c-TZVPall with a diffuse s). Each electronic state is the lowest found in ωB97X-D3(BJ), and the other methods start from it. Open shells are unrestricted, and so is a singlet where that was found to lower it. The main method is ωB97M-V, whose VV10 term is added after convergence, and B2GP-PLYP is a double hybrid. Each species has the spin that is lowest in ωB97M-V, unless all three other functionals put another lower. PBE0, and r²SCAN more so, tend to spread a hole or an extra electron too widely, which makes such ions too stable. An anion counts only if it holds its electron, in ωB97M-V and at its own structure, since the energy of one that doesn't depends on the basis.", "CCSD(T)": "On BHandHLYP's determinant of the same state, in x2c-QZVPPall with diffuse s to f functions (on H, x2c-TZVPPall with diffuse s and p). The empty orbitals are cut to the natural ones with fillings over about 10⁻⁴, and MP2 adds the rest. The valence is correlated, with the outer core of groups 1 to 12 and the filled d shell of groups 13 and 14. It isn't extrapolated to a complete basis.", "shared_terms": "Every method's value includes the same spin–orbit shift, from two-component X2C with Boettger's screening, in a split-valence basis, with 30% exact and 70% non-collinear Slater exchange, whose spin part is scaled where a transition metal's spin would otherwise change. In tests that scaling itself lowered a state by up to 0.14 eV (2% of an ionisation energy), and which states had it isn't recorded. The shift can also miss much of a degenerate level's lowering, which matters most in small radicals of heavy metals. Adiabatic values and thresholds are for 0 K, with the same unscaled zero-point energies. Vertical ones have none. An affinity is positive where the anion lies below the neutral.", "neutrals_whose_search_was_refined_in_PBE0-D3(BJ)_in_dft": ["OCH3"]}, "checks_against_measurements": ["On 24 measured vertical ionisation energies of transition metals' compounds (d⁰ and d¹⁰ halides and oxides, metallocenes and two carbonyls), ωB97M-V is off by a mean of 0.22 eV (2.3%), which passes the limit of 5% that was set beforehand, as do its trends. It had no case like this one, so this counts as unchecked.", "On 23 measured adiabatic ionisation energies of transition metals' compounds (small oxides, carbonyls, Cp compounds and three monofluorides), ωB97M-V is off by a mean of 0.22 eV (2.9%), which passes the limit of 5% that was set beforehand, as do its trends. It had no case like this one, so this counts as unchecked.", "On 36 measured adiabatic electron affinities of transition metals' compounds (mostly oxides and carbonyls, with only two halides), ωB97M-V is off by a mean of 0.20 eV (9.8%), which passes the limit of 12% that was set beforehand, as do its trends. It had no case like this one, so this counts as unchecked.", "On 14 measured vertical detachment energies (two thirds of them of metal halides' closed-shell anions), ωB97M-V is off by a mean of 0.13 eV (2.7%), but that is too few to judge. It gave no value for 1 more. Its mean signed error is -2.0%, and its largest is 0.22 eV. Its differences between related molecules are 17% off, and 5 of the 5 that are clearly not zero have the right sign. The other methods' mean errors are PBE0-D3(BJ) 11.1% on 14, r²SCAN-D4 15.0% on 14, B2GP-PLYP-D3(BJ) 5.4% on 14, CCSD(T) 1.2% on 14.", "On 16 measured thresholds of dissociative ionisation (of halomethanes, three hydrides and three carbonyls), ωB97M-V is off by a mean of 0.25 eV (2.1%), which passes the limit of 3% that was set beforehand, as do its trends. It had no case like this one, so this counts as unchecked.", "Vertical affinities and the other thresholds have no check of their own."], "check_of_the_search": "120 of these molecules, of up to 25 atoms, were drawn at random and calculated again from other starts, with twice the search. Of 63 main-group ones, 59 kept their ionisation energies and adiabatic affinity within 0.05 eV (about 0.5% of an ionisation energy), and in 1 a value changed by over 0.2 eV or only one search found the ion. Of 57 with a transition metal, 54 kept their ionisation energies and adiabatic affinity within 0.05 eV (about 0.5% of an ionisation energy), and in none a value changed by over 0.2 eV or only one search found the ion.", "check_in_a_second_code": "Psi4 1.11 repeated ωB97M-V's single points for 56 small molecules drawn at random, from its own first guess and with no search for the electronic state. Of 99 adiabatic ionisation energies and affinities, 88 agree within 0.02 eV (about 0.2% of an ionisation energy, or 1% of an affinity), and 9 differ by over 0.1 eV. In 8 of those Psi4's total energies are the higher, as they would be if it stopped in a higher state. The median difference is 0.3 meV. ", "doubts": ["Some of these results are doubtful; see the notes after them."], "ionisation": {"vertical_ionisation_energy": {"eV": {"ωB97M-V": 6.79, "PBE0-D3(BJ)": 6.52, "r²SCAN-D4": 6.34, "B2GP-PLYP-D3(BJ)": 6.6, "CCSD(T)": 6.77}, "agreement": "They agree on its sign, and span 0.45 eV (7% of ωB97M-V's).", "of_which_eV": {"spin–orbit": 0.0}}, "adiabatic_ionisation_energy": {"eV": {"ωB97M-V": 6.32, "PBE0-D3(BJ)": 6.01, "r²SCAN-D4": 5.74, "B2GP-PLYP-D3(BJ)": 6.15, "CCSD(T)": 6.35}, "agreement": "They agree on its sign, and span 0.61 eV (10% of ωB97M-V's).", "of_which_eV": {"zero-point": 0.03, "spin–orbit": -0.04}}, "the_ion's_relaxation_from_the_neutral's_structure_in_ωB97M-V_eV": -0.45, "the_orbital_that_is_emptied_in_ωB97M-V": {"percent_on": {"Hf 6s": 69, "Hf 5d": 25}, "rms_radius_Å": 1.9, "without_that_electron_it_is_a": "doublet"}}, "attachment": {"adiabatic_electron_affinity": {"eV": {"ωB97M-V": 0.1, "PBE0-D3(BJ)": 0.26, "r²SCAN-D4": 0.49, "B2GP-PLYP-D3(BJ)": 0.1, "CCSD(T)": 0.12}, "agreement": "They agree on its sign, and span 0.39 eV (390% of ωB97M-V's).", "of_which_eV": {"zero-point": 0.06, "spin–orbit": 0.08}}, "anion's_vertical_detachment_energy": {"eV": {"ωB97M-V": 0.27, "PBE0-D3(BJ)": 0.49, "r²SCAN-D4": 0.76, "B2GP-PLYP-D3(BJ)": 0.29, "CCSD(T)": 0.3}, "agreement": "They agree on its sign, and span 0.49 eV (181% of ωB97M-V's).", "of_which_eV": {"spin–orbit": 0.12}}, "the_extra_electron's_orbital_in_the_relaxed_anion_in_ωB97M-V": {"percent_on": {"Hf 5d": 97}, "rms_radius_Å": 1.6, "without_that_electron_it_is_a": "singlet"}, "notes": ["At the neutral's structure, Hf(OMe)2⁻ isn't bound in these calculations, so no vertical affinity is given."]}, "breaking": {"a_threshold_is": "The least energy that an electron has to bring, for two parts at rest in their lowest forms. An ion can appear later than that, since no barrier or rate of breaking is calculated, and attachment happens only at the molecule's resonances, which aren't calculated either. A negative threshold means that the step gives out energy. To break a bond into neutrals or an ion pair, an electron usually has to excite the molecule first, which can take several eV more than the energy given. Only the breaks that are listed were calculated, and another, such as one within a ligand or the loss of H2 or HX, may need less.", "breaks": [{"parts": [{"species": "Hf(OMe)", "name": "methoxohafnium", "spins": {"Hf(OMe)": "doublet", "Hf(OMe)⁺": "singlet"}, "in_ωB97M-V_eV": {"adiabatic ionisation energy": 6.11}, "notes": ["The lowest form found of Hf(OMe)⁻ doesn't hold its electron in ωB97M-V."]}, {"species": "OCH3", "name": "methoxy radical", "spins": {"OCH3": "doublet", "OCH3⁺": "singlet", "OCH3⁻": "singlet"}, "in_ωB97M-V_eV": {"adiabatic ionisation energy, to OCH3⁺ (rearranged)": 7.17, "adiabatic electron affinity": 1.46}, "notes": ["OCH3⁺ has 1 stretched or broken C–H bond (1.89 Å) and 1 new O–H contact at a bonding distance (0.98 Å).", "In the search's def2-SVP, the lowest form with the neutral's bonds is a triplet 3.5 eV higher, which may not be a minimum."]}], "thresholds": [{"bond dissociation energy at 0 K": "Hf(OMe)2 → Hf(OMe) + OCH3", "eV": {"ωB97M-V": 5.12, "PBE0-D3(BJ)": 4.96, "r²SCAN-D4": 4.82, "B2GP-PLYP-D3(BJ)": 5.3, "CCSD(T)": 5.27}, "agreement": "They agree on its sign, and span 0.48 eV (9% of ωB97M-V's).", "of_which_eV": {"zero-point": -0.14, "spin–orbit": -0.14}}, {"dissociative ionisation": "e⁻ + Hf(OMe)2 → Hf(OMe)⁺ + OCH3 + 2 e⁻", "eV": {"ωB97M-V": 11.23, "PBE0-D3(BJ)": 11.09, "r²SCAN-D4": 10.92, "B2GP-PLYP-D3(BJ)": 11.33, "CCSD(T)": 11.41}, "agreement": "They agree on its sign, and span 0.49 eV (4% of ωB97M-V's).", "of_which_eV": {"zero-point": -0.12, "spin–orbit": -0.05}, "dissociation_energy_of_Hf(OMe)2⁺_into_these_in_ωB97M-V_eV": 4.91}, {"dissociative ionisation": "e⁻ + Hf(OMe)2 → Hf(OMe) + OCH3⁺ (rearranged) + 2 e⁻", "eV": {"ωB97M-V": 12.3, "PBE0-D3(BJ)": 12.33, "r²SCAN-D4": 12.26, "B2GP-PLYP-D3(BJ)": 12.48, "CCSD(T)": 12.41}, "agreement": "They agree on its sign, and span 0.22 eV (2% of ωB97M-V's).", "of_which_eV": {"zero-point": -0.03, "spin–orbit": -0.14}, "dissociation_energy_of_Hf(OMe)2⁺_into_these_in_ωB97M-V_eV": 5.98}, {"dissociative attachment": "e⁻ + Hf(OMe)2 → Hf(OMe) + OCH3⁻", "eV": {"ωB97M-V": 3.66, "PBE0-D3(BJ)": 3.59, "r²SCAN-D4": 3.43, "B2GP-PLYP-D3(BJ)": 3.8, "CCSD(T)": 3.72}, "agreement": "They agree on its sign, and span 0.37 eV (10% of ωB97M-V's).", "of_which_eV": {"zero-point": -0.17, "spin–orbit": -0.14}, "dissociation_energy_of_Hf(OMe)2⁻_into_these_in_ωB97M-V_eV": 3.76}, {"ion pair": "e⁻ + Hf(OMe)2 → Hf(OMe)⁺ + OCH3⁻ + e⁻", "eV": {"ωB97M-V": 9.77, "PBE0-D3(BJ)": 9.72, "r²SCAN-D4": 9.53, "B2GP-PLYP-D3(BJ)": 9.83, "CCSD(T)": 9.87}, "agreement": "They agree on its sign, and span 0.34 eV (3% of ωB97M-V's).", "of_which_eV": {"zero-point": -0.15, "spin–orbit": -0.05}}]}], "notes": ["In ωB97M-V the lowest dissociative ionisation here is e⁻ + Hf(OMe)2 → Hf(OMe)⁺ + OCH3 + 2 e⁻, at 11.23 eV. It's the lowest in the other methods too."]}, "structures": [{"species": "Hf(OMe)2", "spin": "singlet", "spins_relaxed": ["singlet", "triplet"], "starts_relaxed": {"by the learned potential": 66, "by DFT": 2}, "in_ωB97X-D3(BJ)": {"parts": [{"part": "Hf", "count": 1, "Hirshfeld_charge_e": 0.43}, {"part": "OMe", "count": 2, "distances_Å": {"Hf–O": 1.906}, "Hirshfeld_charge_e": -0.22}], "angles_degrees": {"O–Hf–O": [147]}, "zero_point_energy_eV": 2.264, "atoms_Å": "Hf 0.000 0.000 0.000; C 0.716 -0.496 3.163; O 0.463 -0.092 1.847; H -0.040 -0.082 3.835; H 1.701 -0.139 3.480; H 0.697 -1.588 3.241; C -1.117 -1.863 -2.459; O -0.638 -0.919 -1.543; H -0.461 -1.899 -3.334; H -2.124 -1.590 -2.787; H -1.152 -2.858 -2.004"}}, {"species": "Hf(OMe)2⁺", "spin": "doublet", "⟨S²⟩_in_ωB97M-V": 0.75, "starts_relaxed": {"by the learned potential": 22, "by DFT": 2}, "in_ωB97X-D3(BJ)": {"parts": [{"part": "Hf", "count": 1, "Hirshfeld_charge_e": 1.09, "Hirshfeld_spin": 0.97}, {"part": "OMe", "count": 2, "distances_Å": {"Hf–O": 1.844}, "Hirshfeld_charge_e": -0.05, "Hirshfeld_spin": 0.01}], "angles_degrees": {"O–Hf–O": [113]}, "zero_point_energy_eV": 2.292, "atoms_Å": "Hf 0.000 0.000 0.000; C 0.724 -1.449 2.812; O 0.446 -0.636 1.672; H 0.025 -1.185 3.605; H 1.747 -1.254 3.135; H 0.609 -2.499 2.542; C -0.769 -2.583 -1.806; O -0.474 -1.335 -1.179; H -0.080 -2.724 -2.639; H -1.796 -2.553 -2.172; H -0.652 -3.388 -1.080"}}, {"species": "Hf(OMe)2⁻", "spin": "doublet", "⟨S²⟩_in_ωB97M-V": 0.76, "spins_relaxed": ["doublet", "quartet"], "starts_relaxed": {"by the learned potential": 44, "by DFT": 6}, "in_ωB97X-D3(BJ)": {"parts": [{"part": "Hf", "count": 1, "Hirshfeld_charge_e": -0.2, "Hirshfeld_spin": 1.0}, {"part": "OMe", "count": 2, "distances_Å": {"Hf–O": 1.98}, "Hirshfeld_charge_e": -0.4, "Hirshfeld_spin": 0.0}], "angles_degrees": {"O–Hf–O": [180]}, "zero_point_energy_eV": 2.205, "atoms_Å": "Hf 0.000 0.000 0.000; C 2.211 2.379 -0.844; O 1.306 1.404 -0.492; H 3.086 2.381 -0.176; H 1.761 3.384 -0.797; H 2.583 2.235 -1.871; C -2.230 -2.365 0.833; O -1.318 -1.396 0.485; H -2.139 -3.257 0.193; H -3.265 -2.000 0.740; H -2.093 -2.695 1.876"}}], "notes_on_the_results": {"doubts": ["In the reference determinant of CCSD(T), Hf(OMe)⁺ is a mixture of spins (⟨S²⟩ is 0.44, against 0.00 for a pure singlet), which makes CCSD(T) less sure."]}, "run_times": ["search over shapes, conformers and spins, with the learned potential OrbMol-v2, 2 runs (6 to 11 atoms): 17 to 39 s each on 4 vCPUs (AMD EPYC).", "ωB97X-D3(BJ) relaxations of a neutral species, with its vibrations, and its single points in four functionals and with spin–orbit coupling, and its ions at that structure, its Hartree–Fock orbitals and its dipole in small fields, in PySCF (11 atoms): 1,083 s on 8 vCPUs (Intel Xeon).", "CCSD(T) in a quadruple-zeta basis, in PySCF, 5 runs (11 atoms): 170 to 2,488 s each on 16 vCPUs (AMD EPYC, Intel Xeon).", "search over the ions' shapes, conformers and spins, with the learned potential OrbMol-v2, 3 runs (5 to 11 atoms): 34 to 62 s each on 4 vCPUs (AMD EPYC).", "ωB97X-D3(BJ) relaxations of a cation, with its vibrations, and its single points in four functionals and with spin–orbit coupling, in PySCF (11 atoms): 770 s on 8 vCPUs (AMD EPYC).", "ωB97X-D3(BJ) relaxations of an anion, with its vibrations, and its single points in four functionals and with spin–orbit coupling, in PySCF (11 atoms): 1,166 s on 8 vCPUs (AMD EPYC).", "ωB97X-D3(BJ) relaxations of a neutral species, with its vibrations, and its single points in four functionals and with spin–orbit coupling, and its ions at that structure, its Hartree–Fock orbitals and its dipole in small fields, in PySCF, 2 runs (5 to 6 atoms): 64 to 995 s each on 4 vCPUs (AMD EPYC).", "CCSD(T) in a quadruple-zeta basis, in PySCF, 2 runs (6 atoms): 236 to 379 s each on 8 vCPUs (AMD EPYC, Intel Xeon).", "ωB97X-D3(BJ) relaxations of a cation, with its vibrations, and its single points in four functionals and with spin–orbit coupling, in PySCF, 2 runs (5 to 6 atoms): 71 to 472 s each on 4 vCPUs (AMD EPYC).", "ωB97X-D3(BJ) relaxations of an anion, in PySCF (6 atoms): 1,267 s on 4 vCPUs (AMD EPYC).", "CCSD(T) in a quadruple-zeta basis, in PySCF, 3 runs (5 atoms): 11 to 30 s each on 4 vCPUs (AMD EPYC).", "ωB97X-D3(BJ) relaxations of an anion, with its vibrations, and its single points in four functionals and with spin–orbit coupling, in PySCF (5 atoms): 70 s on 4 vCPUs (AMD EPYC)."]}